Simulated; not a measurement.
{"formula": "BaLu2Si3O10", "space_group": "P2_1/m", "property": "band gap under pressure", "method": {"name": "r²SCAN, from cells of slightly less and more volume with the shape and atoms relaxed, at 0 K", "program": "dft", "known_error": "In our tests of r²SCAN on nine mostly stiff crystals without moments, the gap's dE/d ln V was on average 1.0 eV from the measured one and its dE/dP 7 meV per GPa, though a soft crystal's error per GPa can be many times that."}, "notes": ["The remaining notes are on the crystal's structure and ground state.", "The gap in r²SCAN is typically 20 to 30% too narrow, by our tests."], "structure": {"cell": {"a": 5.363, "b": 12.13, "c": 6.787, "beta": 106.75}, "sites": [["Ba", "2e", 0.2403, 0.25, 0.4811], ["Lu", "4f", 0.1541, 0.6004, 0.1812], ["Si", "2e", 0.421, 0.25, 0.0127], ["Si", "4f", 0.3043, 0.5588, 0.7122], ["O", "2e", 0.1242, 0.25, 0.8644], ["O", "2e", 0.6366, 0.25, 0.8889], ["O", "4f", 0.1035, 0.5474, 0.8535], ["O", "4f", 0.1579, 0.6192, 0.4984], ["O", "4f", 0.4415, 0.0566, 0.6929], ["O", "4f", 0.4538, 0.1427, 0.1637]], "relaxed_in": "r²SCAN", "starting_structure": "a calculated one from the Materials Project"}, "values": {"gap_slope_with_pressure_meV_per_GPa": 49.0, "gap_slope_with_log_volume_eV": -5.24, "least_direct_gap_slope_with_log_volume_eV": -5.24, "hydrostatic_bulk_modulus_GPa": 107}, "ground_state": {"method": "r²SCAN", "program": "dft", "energy_above_hull_meV_per_atom": 0, "band_gap_eV": 5.49, "magnetic_order": "none"}, "notes_on_the_results": {"notes": ["With 2% less and more volume (steps of 0.02 in ln V), and the shape and atoms relaxed, the pressure changes by +2.23 and −2.05 GPa, which is a bulk modulus of 107 GPa. Each 1% of volume changes a by 0.31%, b by 0.44% and c by 0.22%, and the angles too.", "The r²SCAN gap changes by +105 meV when squeezed and by −105 meV when stretched, so dE/d ln V is −5.24 eV and dE/dP is 49.0 meV per GPa.", "The gap stays direct, so the least direct gap has nearly the same slope."]}, "run_times": {"this_property": ["r²SCAN relaxation in a fixed cell, 7 runs (32 atoms, 105 k-points): from 31 s (3 steps) to 50 s (5 steps) on 16 vCPUs (AMD EPYC), summing to 4.8 min.", "r²SCAN single point with band energies, 3 runs (32 atoms, 24 k-points, bands at 36 k-points): 16 to 17 s each on 16 vCPUs (AMD EPYC), summing to 50 s.", "Together these used 89 vCPU-minutes."]}}